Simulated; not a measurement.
{"formula": "La2AgZn7", "space_group": "P-4m2", "property": "plasma frequency and Fermi velocity", "method": {"name": "r²SCAN", "program": "The DFT code and BoltzTraP2 26.3.1", "known_error": "In our tests on 28 metals, its plasma frequencies missed the measured ones by 13% in the median and were mostly too high, most of all in the magnets Fe and FeSn, at 1.7 and 2.6 times the measured."}, "notes": ["BoltzTraP2 interpolated the bands from 660 irreducible k-points. The sums over the Fermi surface are at 300 K, without spin–orbit coupling. The plasma frequency is Drude's, unscreened. All electrons are taken to have one mean free path λ, which isn't calculated. Correlations that make electrons heavier are left out."], "values": {"plasma_frequency_eV": 4.1, "rms_fermi_velocity_1e5_m_per_s": 3.87, "resistivity_times_mean_free_path_1e-16_ohm_m2": 13.1, "lowest_plasma_frequency_eV": 3.33, "highest_plasma_frequency_eV": 4.43, "resistivity_times_mean_free_path_along_best_axis_1e-16_ohm_m2": 11.1, "resistivity_times_mean_free_path_along_worst_axis_1e-16_ohm_m2": 20.1}, "structure": {"cell": {"a": 4.417, "c": 10.118}, "sites": [["La", "2g", 0, 0.5, 0.2556], ["Ag", "1a", 0, 0, 0], ["Zn", "1b", 0.5, 0.5, 0], ["Zn", "1c", 0.5, 0.5, 0.5], ["Zn", "1d", 0, 0, 0.5], ["Zn", "2g", 0, 0.5, 0.6257], ["Zn", "2g", 0, 0.5, 0.8675]], "relaxed_in": "r²SCAN", "starting_structure": "a calculated one from the Alexandria database"}, "ground_state": {"method": "r²SCAN", "program": "dft", "energy_above_hull_meV_per_atom": 24, "magnetic_order": "none"}, "notes_on_the_results": {"notes": ["The plasma frequency is 4.43 eV in the ab plane and 3.33 along c, with a root mean square of 4.10. On their own k-mesh, these sums have 0.85 states per eV and atom at the Fermi level.", "The resistivity times λ is 11.1 × 10⁻¹⁶ Ω m² in the ab plane and 20.1 along c, with a harmonic mean of 13.1."]}, "run_times": {"this_property": ["r²SCAN single point with band energies (10 atoms, 256 k-points, bands at 50 k-points): 31 s on 4 vCPUs (AMD EPYC).", "r²SCAN single point with band energies, 6 runs (10 atoms, 256 k-points): from 18 s (bands at 115 k-points) to 34 s (bands at 660 k-points) on 16 vCPUs (AMD EPYC), summing to 2.6 min.", "BoltzTraP2, band interpolation and Boltzmann transport, 4 runs (10 atoms, 8 bands): from 5 s (50 irreducible k-points) to 12 s (660 irreducible k-points) on 4 vCPUs (AMD EPYC), summing to 31 s.", "Together these used 46 vCPU-minutes."]}}